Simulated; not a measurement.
{"formula": "Ba4MnPa3O12", "space_group": "Im-3m", "property": "orbital make-up of the electronic states", "method": {"name": "r²SCAN, with Löwdin's projections of the states", "program": "our DFT code", "known_error": "In our tests on 61 crystals, our DFT code and VASP agreed within 0.05 eV on a centre and 1 point on a share nine times in ten, but another choice of orbitals often changes a share by 10 to 60% of itself, and typically moves a centre by 0.1 eV, or by 0.3 for an early metal's d and 0.7 for a metal's p."}, "notes": ["Our DFT code projects the states on free atoms' orbitals, made orthogonal by Löwdin's method, and our own script averages over energy, so counts and shares are approximate.", "A shell's centre is the mean energy of the middle 80% of its filled states, over all its element's atoms, and its marks are the means around their 10% and 90% points. Its count includes its share of the bonds, so a formally empty shell has one too.", "What a shell has below the lowest energy that is counted, as in the 2s bands of N, O and F, is left out, so its count can be short.", "Energies are from the Fermi level, and states are counted down to −12 eV, or −17 for Ba 5p. A shell may have gaps between its marks, so its centre is a mean and needn't be a level. Weight in a distant band can pull a mark far out, and the centre too.", "In reality the 5f states of Pa are much changed by spin–orbit coupling and by correlation, which are left out, so their figures are only a rough guide.", "Densities of states are of both spins, and are converged to about 5%, except beside narrow peaks and in dips. Those at the Fermi level are averaged over about 0.1 eV, so beside a steep edge they take in its tail.", "The rest of the states lies in shells that aren't named, such as most elements' outer s, or in no orbital, as between the atoms. Most metals' empty p shells aren't projected on, so their neighbours' counts and shares take in part of that weight.", "The empty d shell of Ba is projected on for the shares, and not for the counts.", "The d shells of Ba and Pa are wide enough to take in part of the neighbours' states, so their weight in the filled states and at the Fermi level can be too high.", "These states are calculated without spin–orbit coupling, which would split Ba 5p.", "The remaining notes are on the crystal's structure and ground state.", "Few compounds of Pa have been made, so a missing competing phase is likelier than usual.", "Without a U, r²SCAN can turn an insulating oxide or halide with moments into a metal.", "r²SCAN can give a metal moments that are too large, or that the real one lacks, and can choose the wrong order."], "caution": "The crystal's structure or ground state is in some doubt; see the notes after the results.", "values": {"filled_shells": {"Ba 5p": {"electrons_per_atom": 5.9, "centre_eV": -15.33, "lower_mark_eV": -15.5, "upper_mark_eV": -15.1}, "Mn 3d": {"electrons_per_atom": 5.2, "centre_eV": -3.61, "lower_mark_eV": -6.0, "upper_mark_eV": -1.9}, "Pa 6d": {"electrons_per_atom": 1.6, "centre_eV": -6.64, "lower_mark_eV": -7.5, "upper_mark_eV": -5.2}, "Pa 5f": {"electrons_per_atom": 1.7, "centre_eV": -4.48, "lower_mark_eV": -6.4, "upper_mark_eV": 0.0}, "O 2p": {"electrons_per_atom": 4.8, "centre_eV": -5.55, "lower_mark_eV": -7.0, "upper_mark_eV": -4.2}}, "states_at_the_fermi_level_per_eV_per_atom": 0.65, "mean_states_per_eV_per_atom_in_ranges_from_the_fermi_level": {"−1.5 to 0 eV": 0.033, "−0.3 to 0 eV": 0.17, "0 to 0.3 eV": 0.33, "0 to 1.5 eV": 0.83}, "shares_at_the_fermi_level_percent": {"Pa 5f": 95, "Ba 5d": 4, "the rest": 1}, "states_at_the_fermi_level_per_eV_per_atom_of_its_element": {"Ba 5d": 0.12, "Mn 3d": 0.001, "Pa 6d": 0.004, "Pa 5f": 4.13, "O 2p": 0.004}}, "structure": {"cell": {"a": 8.783}, "sites": [["Ba", "8c", 0.25, 0.25, 0.25], ["Mn", "2a", 0, 0, 0], ["Pa", "6b", 0, 0.5, 0.5], ["O", "12d", 0.25, 0, 0.5], ["O", "12e", 0.2558, 0, 0]], "relaxed_in": "r²SCAN", "starting_structure": "a calculated one from the Alexandria database"}, "ground_state": {"method": "r²SCAN", "program": "our DFT code", "energy_above_hull_meV_per_atom": 84, "magnetic_order": "ferromagnetic"}, "notes_on_the_results": {"notes": ["Within 1.5 eV of the Fermi level the density of states, per eV and atom and averaged over about 0.1 eV, is highest (1.90) at +0.90 eV. Unaveraged, it is under 0.002, as in a gap or a very light band, from about −1.68 to −0.13 eV.", "The remaining notes are on the crystal's structure and ground state.", "The Mn ions lie on a symmetry axis and, by a rough count from the net moment, may have their d level partly filled. Uniform strains that split it led to no clearly lower state, but no run started from a Jahn–Teller distortion that alternates from ion to ion. So r²SCAN could have missed a gap that needs such a distortion, or an order of the orbitals or charges.", "The ground state's Fermi level lies about 0.1 eV above a gap of about 1.6 eV, with 1 electron between them for every 20 atoms, and about 0.2 eV below a gap of about 0.5 eV, with 2 holes between them for every 20 atoms. A functional without exact exchange, or a high symmetry, can spread out a carrier that the real crystal traps. r²SCAN puts the filled 5f levels of protactinium too high and the empty ones too low, which can close a gap, and then makes its magnetic order unreliable."]}, "run_times": {"this_property": ["Our DFT code, r²SCAN single point with density of states, 2 runs (20 atoms, 6×6×6 k-mesh, 11×11×11 k-mesh for the density of states, spin-polarised): 43 to 46 s each on 16 vCPUs (AMD EPYC).", "Of these, the runs added for the analysis of the shells (methods run: r²SCAN) used 12 vCPU-minutes.", "Of these, the runs added for the analysis of the Fermi level (methods run: r²SCAN) used 11 vCPU-minutes.", "A calculation may also rest on runs that weren't added for it."]}}